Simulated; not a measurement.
{"formula": "Cs3SrPu2O9", "space_group": "Cm", "property": "Bader charges", "method": {"name": "r²SCAN+U (U = 1 eV on Pu), with Bader's analysis of the density", "program": "our DFT code", "known_error": "In our tests on over 100 crystals, our DFT code's and VASP's mean charges of an element differed by 0.01 e in the median, and by about 0.3 e at most, in perchlorates, where our DFT code's match a calculation with all the electrons."}, "notes": ["Sites are numbered by element in the order of the structure's list, and are given only where an element's atoms differ by 0.05 e or more.", "A Bader charge is not an oxidation state: in a salt it's usually smaller, and in an alloy it also counts how the atoms share the space.", "Our own script averages the atoms' charges, and gives any maximum of the density on a bond between two like atoms of a non-metal or metalloid to those atoms.", "The values leave out spin–orbit coupling.", "The remaining notes are on the crystal's structure and ground state.", "With spin–orbit coupling a gap in r²SCAN+U is usually too narrow, so it needn't be nearer the real one than the gap without.", "r²SCAN+U can choose the wrong magnetic order, or give one to a crystal that really has none.", "With a U, an order of the f orbitals can distort a crystal far more than it really does."], "caution": "The crystal's structure or ground state is in some doubt; see the notes after the results.", "values": {"mean_charges_e": {"Cs": 0.85, "Sr": 1.65, "Pu": 2.68, "O": -1.06}, "charges_of_unlike_sites_e": {"Pu1": 2.73, "Pu2": 2.64, "O1": -0.99, "O2": -0.99, "O3": -1.18, "O4": -1.07, "O5": -1.06, "O6": -1.07}, "mean_basin_volumes_Å3": {"Cs": 30.0, "Sr": 17.3, "Pu": 13.9, "O": 14.8}}, "structure": {"cell": {"a": 11.061, "b": 6.261, "c": 7.766, "beta": 90.85}, "sites": [["Cs", "2a", 0, 0, 0], ["Cs", "2a", 0.3309, 0, 0.6826], ["Cs", "2a", 0.6655, 0, 0.3408], ["Sr", "2a", 0.6691, 0, 0.8362], ["Pu", "2a", 0.3337, 0, 0.1846], ["Pu", "2a", 0.9924, 0, 0.5003], ["O", "2a", 0.1933, 0, 0.3268], ["O", "2a", 0.4728, 0, 0.0447], ["O", "2a", 0.8442, 0, 0.6493], ["O", "4b", 0.0703, 0.2178, 0.6447], ["O", "4b", 0.2592, 0.2226, 0.0358], ["O", "4b", 0.4178, 0.2568, 0.3415]], "relaxed_in": "r²SCAN+U (U = 1 eV on Pu)", "starting_structure": "a calculated one from the Alexandria database"}, "ground_state": {"method": "r²SCAN+U", "program": "our DFT code", "energy_above_hull_meV_per_atom": 75, "magnetic_order": "ferrimagnetic"}, "notes_on_the_results": {"notes": ["The remaining notes are on the crystal's structure and ground state.", "The crystal's relaxation began in space group P-3m1 with 15 atoms in the primitive cell, and didn't keep that symmetry.", "The ground state's moments on plutonium are the spins alone, without the orbital moments that spin–orbit coupling brings. The real moments on plutonium, and their order, may be quite different, or they may vanish."]}, "run_times": {"this_property": ["Our DFT code, r²SCAN+U single point with Bader charges (15 atoms, 144 k-points, spin-polarised): 76 s on 16 vCPUs (Intel Xeon)."]}}